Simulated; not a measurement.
{"formula": "RbLiCN2", "space_group": "P2/c", "property": "relaxed structure and formation energy", "method": {"name": "r²SCAN", "program": "dft", "known_error": "On compounds other than oxides and halides in our tests, it missed measured formation enthalpies by 0.06 eV per atom and volumes by 1.6% on average. Its competing phases and elements may have used any of our builds. Put on one zero, their energies agreed within 0.13 meV per atom in nine of ten, but about one magnetic run in fifty ended in another state."}, "notes": ["A learned potential took the relaxation's first steps, and DFT finished it. No distortion of lower symmetry was looked for, except any that an order of spins or orbitals brings, so the crystal may be unstable against one.", "The hull is built from a list of measured and predicted phases of these elements, in the same method. Most of those were relaxed by a learned potential and then loosely by DFT, which in a few left the potential's cell as it was.", "The formation energy is relative to bcc Rb, bcc Li, graphite and N₂ molecules.", "Our list of phases has no other structure of this formula, so none was compared.", "The gap in r²SCAN is typically 20 to 30% too narrow, by our tests."], "values": {"formation_energy_eV_per_atom": -0.616, "energy_above_hull_meV_per_atom": 47, "cohesive_energy_eV_per_atom": 4.52, "band_gap_eV": 3.88, "gap_is_direct": false, "least_direct_gap_eV": 4.34, "density_g_per_cm3": 2.98, "volume_Å3_per_atom": 14.75, "magnetic_order": "none", "dimensions_of_bonding": 3, "is_polar": false, "nearest_neighbours_Å": {"C–N": 1.23, "Li–N": 2.1, "Rb–N": 2.97}, "neighbours": {"Rb": "6 N (2 at 2.97, 2 at 3.10 and 2 at 3.13 Å), 2 C at 3.08 Å and 2 Li at 3.13 Å [2 more N at 3.63 Å]", "Li": "4 N (2 at 2.10 and 2 at 2.13 Å) [LiN₄, with angles of 91, 103, 108 and 136°]", "C": "2 N at 1.23 Å (180° apart) and 2 Rb at 3.08 Å", "N": "1 C at 1.23 Å, 2 Li at 2.10 and 2.13 Å and 3 Rb (1 at 2.97, 1 at 3.10 and 1 at 3.13 Å)"}, "shortest_distances_of_other_pairs_Å": {"Li–Li": 2.97, "Rb–Rb": 3.65}, "lowest_mixture_of_other_formulas": [{"formula": "Li2CN2", "space_group": "I4/mmm", "share_of_atoms": 0.5, "formation_energy_eV_per_atom": -0.765, "structure_is_from": "the Materials Project"}, {"formula": "Rb2CN2", "space_group": "C2/m", "share_of_atoms": 0.5, "formation_energy_eV_per_atom": -0.561, "structure_is_from": "the Materials Project"}], "energy_above_that_mixture_meV_per_atom": 47}, "structure": {"cell": {"a": 5.859, "b": 4.453, "c": 5.943, "beta": 107.92}, "sites": [["Rb", "2e", 0, 0.2381, 0.25], ["Li", "2f", 0.5, 0.9879, 0.25], ["C", "2b", 0.5, 0.5, 0], ["N", "4g", 0.3582, 0.287, 0.9604]], "relaxed_in": "r²SCAN", "before_relaxation": {"source": "a calculated one from the Alexandria database", "space_group": "P2/c", "cell": {"a": 5.9, "b": 4.453, "c": 6.111, "beta": 105.91}, "sites": [["Rb", "2e", 0, 0.2445, 0.25], ["Li", "2f", 0.5, 0.9859, 0.25], ["C", "2b", 0.5, 0.5, 0], ["N", "4g", 0.3573, 0.2876, 0.9662]]}}, "notes_on_the_results": {"notes": ["Through its 4 N, Li shares edges with 2 Li. That count leaves out Rb and C.", "No moments survive from a start with parallel spins.", "The band gap is indirect, from the zone-boundary point k = (0, 0.5, 0) to the zone-boundary point k = (0.5, 0, 0). The least direct gap lies at a point near k = (0.13, 0.5, −0.43). Here k is in the reciprocal axes of the conventional cell."]}, "run_times": {"relaxation_and_ground_state": ["The learned potential PET-MAD, first guess at the structure, which DFT may not use (10 atoms): 13 s on 4 vCPUs (Intel Xeon).", "r²SCAN single point, 2 runs (10 atoms): 15 s (60 k-points, spin-polarised) and 17 s (280 k-points) on 4 vCPUs (Intel Xeon).", "r²SCAN relaxation (10 atoms, 60 k-points, 7 steps): 15 s on 4 vCPUs (Intel Xeon).", "r²SCAN single point with band energies (10 atoms, 60 k-points, bands at 145 k-points): 6 s on 16 vCPUs (Intel Xeon).", "r²SCAN single point with band energies (10 atoms, 60 k-points, bands at 43 k-points): 11 s on 4 vCPUs (Intel Xeon).", "Together these used 6.3 vCPU-minutes."]}}